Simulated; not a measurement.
{"formula": "Ca4Rh9Ga5", "space_group": "R-3m", "property": "optical response and colour of a metal", "method": {"name": "r²SCAN", "program": "dft", "known_error": "In our tests on 21 metals, its reflectance near 633 nm missed the measured one by 4 percentage points in the median, but by 19 to 28 in copper, TiN and AuAl₂, and in an earlier test by 38 in VN."}, "notes": ["The spectrum is that of independent particles, without local fields or spin–orbit coupling. The free electrons' damping isn't calculated, but taken as 0.1 eV. The transitions between bands are smeared by 0.1 eV, and their lifetimes, which would smooth peaks and dips, are left out.", "A reflectance is a flat surface's at normal incidence, and the colour is that of its mirror reflection in daylight. They and ε are means over polarisations. The film is free-standing and has that mean ε, and the sunlight is AM1.5G. The sphere is far smaller than the wavelength, and a value for a range is a mean over photon energy. The dip is the lowest clear local minimum from 390 to 750 nm, and its place is only rough.", "The lowest plasmon is taken as the first energy at which ε₁ rises through zero with an ε₂ under 2, or under 5 if that zero is sharp. The strongest peak of energy loss can lie far higher. Over 8 eV ε₁ often grazes zero, so the plasmon can be many eV wide, and another zero could have counted. Its energy hasn't been tested against measurement."], "structure": {"cell": {"a": 5.555, "c": 34.845}, "sites": [["Ca", "6c", 0, 0, 0.3535], ["Ca", "6c", 0, 0, 0.4502], ["Rh", "9d", 0.5, 0, 0.5], ["Rh", "18h", 0.165, 0.835, 0.7234], ["Ga", "3a", 0, 0, 0], ["Ga", "6c", 0, 0, 0.1108], ["Ga", "6c", 0, 0, 0.2219]], "relaxed_in": "r²SCAN", "starting_structure": "a guess, made by putting other elements into another crystal's structure, and relaxing or resizing it with learned potentials"}, "values": {"unscreened_plasma_energy_of_free_electrons_eV": 3.37, "least_unscreened_plasma_energy_over_polarisations_eV": 2.87, "polarisation_of_plasmon_and_onset": "along c", "lowest_plasmon_eV": 11.69, "interband_onset_eV": null, "reflectance_percent": {"450 nm": 58, "550 nm": 65, "633 nm": 62, "650 nm": 62}, "permittivity_at_633_nm": {"ε1": -8.8, "ε2": 20}, "dip_in_reflectance": {"wavelength_nm": 650, "reflectance_percent": 62}, "interband_ε2": {"0.5 eV": 74, "0.75 eV": 58, "1 eV": 46, "1.25 eV": 36, "1.5 eV": 29, "2 eV": 19, "3 eV": 7.1, "5 eV": 5.8}, "plasmonic_quality_−ε1/ε2_at_633_nm": 0.45, "colour_CIELAB": {"L*": 84, "a*": -4, "b*": 5, "C*": 7}, "sunlight_absorbed_by_an_opaque_piece_percent": 35, "daylight_through_a_10_nm_film_percent": 26, "width_of_hyperbolic_range_eV": 0.0, "absorption_of_a_small_sphere_in_water_um2_per_um3": {"400 to 700 nm": 22, "700 to 1350 nm": 4.5}, "mean_interband_ε2_from_800_to_2500_nm": 47}, "ground_state": {"method": "r²SCAN", "program": "dft", "energy_above_hull_meV_per_atom": 0, "magnetic_order": "none"}, "notes_on_the_results": {"notes": ["The free electrons' plasma energy is 3.37 eV (2.9 across c and 4.2 along c). The plasmon is given for light polarised along c, where the crystal conducts best. With the transitions between bands, the lowest plasmon lies at 11.69 eV, where that polarisation's ε₁ rises through zero and ε₂, with the free electrons' part, is 1.7.", "For light polarised along c, the ε₂ of the transitions between bands is already over 1 at 0.3 eV, the lowest energy that is looked at, so no onset is given. A clear window, in which it stays under 1 just above the plasmon, is looked for only where the plasmon lies under 5 eV.", "At 633 nm, by axis, ε is −4.3 + 17i across c and −18 + 24i along c. Depending on the polarisation, it reflects 57% across c and 73% along c, a contrast of 16 points.", "The absorption of a small sphere of it in water has no strong, clear peak between 0.5 and 5 eV, but rises to 75 μm² per μm³ by 5 eV. The sphere's plasmon needs ε₁ near −3.5 and a small ε₂.", "From 6.26 eV to 8 eV, the highest that is looked at, ε₁ is negative for one polarisation and positive for another, and that is the widest of several such stretches. But to count as hyperbolic it has to be larger in size than ε₂ in both, and no such range is 0.05 eV wide. Within that stretch it comes nearest at 6.64 eV, where ε is 1.0 + 4.2i across c and −1.0 + 3.7i along c."]}, "run_times": {"this_property": ["r²SCAN single point with independent-particle optics (18 atoms, 242 k-points, 121-point k-mesh for the optics, 288 bands, k·p interpolation between the k-points): 58 s on 16 vCPUs (AMD EPYC)."]}}